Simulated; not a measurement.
{"formula": "Nb5VMo6", "space_group": "Immm", "property": "orbital make-up of the electronic states", "method": {"name": "r²SCAN, with Löwdin's projections of the states", "program": "our DFT code", "known_error": "In our tests on 61 crystals, our DFT code and VASP agreed within 0.05 eV on a centre and 1 point on a share nine times in ten, but another choice of orbitals often changes a share by 10 to 60% of itself, and typically moves a centre by 0.1 eV, or by 0.3 for an early metal's d and 0.7 for a metal's p."}, "notes": ["Our DFT code projects the states on free atoms' orbitals, made orthogonal by Löwdin's method, and our own script averages over energy, so counts and shares are approximate.", "A shell's centre is the mean energy of the middle 80% of its filled states, over all its element's atoms, and its marks are the means around their 10% and 90% points. Its count includes its share of the bonds, so a formally empty shell has one too.", "Energies are from the Fermi level, and states are counted down to −17 eV. A shell may have gaps between its marks, so its centre is a mean and needn't be a level. Weight in a distant band can pull a mark far out, and the centre too.", "Densities of states are of both spins, and are converged to about 5%, except beside narrow peaks and in dips. Those at the Fermi level are averaged over about 0.1 eV, so beside a steep edge they take in its tail.", "The rest of the states lies in shells that aren't named, such as most elements' outer s, or in no orbital, as between the atoms. Most metals' empty p shells aren't projected on, so their neighbours' counts and shares take in part of that weight."], "structure": {"cell": {"a": 4.518, "b": 6.389, "c": 13.548}, "sites": [["Nb", "2a", 0, 0, 0], ["Nb", "4i", 0, 0, 0.3352], ["Nb", "4j", 0.5, 0, 0.1666], ["V", "2d", 0.5, 0, 0.5], ["Mo", "4h", 0, 0.2455, 0.5], ["Mo", "8l", 0, 0.2523, 0.1647]], "relaxed_in": "r²SCAN", "starting_structure": "a calculated one from the Alexandria database"}, "values": {"filled_shells": {"Nb 4d": {"electrons_per_atom": 4.2, "centre_eV": -2.15, "lower_mark_eV": -3.8, "upper_mark_eV": -0.6}, "V 3d": {"electrons_per_atom": 3.8, "centre_eV": -1.46, "lower_mark_eV": -3.2, "upper_mark_eV": -0.4}, "Mo 4d": {"electrons_per_atom": 5.3, "centre_eV": -2.03, "lower_mark_eV": -3.7, "upper_mark_eV": -0.6}}, "states_at_the_fermi_level_per_eV_per_atom": 0.57, "mean_states_per_eV_per_atom_in_ranges_from_the_fermi_level": {"−1.5 to 0 eV": 1.26, "−0.3 to 0 eV": 0.71, "0 to 0.3 eV": 0.54, "0 to 1.5 eV": 0.52}, "shares_at_the_fermi_level_percent": {"Mo 4d": 45, "Nb 4d": 27, "V 3d": 8, "the rest": 20}, "states_at_the_fermi_level_per_eV_per_atom_of_its_element": {"Nb 4d": 0.37, "V 3d": 0.58, "Mo 4d": 0.51}}, "ground_state": {"method": "r²SCAN", "program": "our DFT code", "energy_above_hull_meV_per_atom": 19, "magnetic_order": "none"}, "notes_on_the_results": {"notes": ["Within 1.5 eV of the Fermi level the density of states, per eV and atom and averaged over about 0.1 eV, is highest (1.78) at −0.70 eV. It stays above half of that from −2.43 to −0.28 eV, which reaches beyond those 1.5 eV. Within 1.5 eV of the Fermi level it is lowest (0.39) at +1.00 eV."]}, "run_times": {"this_property": ["Our DFT code, r²SCAN single point with density of states (12 atoms, 8×8×8 k-mesh, 15×15×15 k-mesh for the density of states): 60 s on 16 vCPUs (AMD EPYC)."]}}